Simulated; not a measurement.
{"formula": "Ta4MoFe3", "space_group": "Pmmm", "property": "a calculation that gave no result", "of": {"calculation": "magnetocrystalline anisotropy", "settings": {"functional": "r2SCAN", "self-consistent": false}}, "method": {"name": "magnetocrystalline anisotropy, for the crystal as relaxed in r²SCAN", "program": "dft"}, "notes": ["The remaining notes are on the crystal's structure and ground state.", "r²SCAN puts the magnetic metals Cr, Fe and Co too low in energy beside many of their compounds, so one that has been made can seem unstable, most of all where that element is among its competing phases.", "r²SCAN can give a metal moments that are too large, or that the real one lacks, and can choose the wrong order."], "caution": "The crystal's structure or ground state is in some doubt; see the notes after the results.", "structure": {"cell": {"a": 3.134, "b": 4.379, "c": 8.705}, "sites": [["Ta", "1a", 0, 0, 0], ["Ta", "1c", 0, 0, 0.5], ["Ta", "2r", 0, 0.5, 0.2561], ["Mo", "1f", 0.5, 0.5, 0], ["Fe", "1h", 0.5, 0.5, 0.5], ["Fe", "2s", 0.5, 0, 0.2567]], "relaxed_in": "r²SCAN", "starting_structure": "a calculated one from the Alexandria database"}, "ground_state": {"method": "r²SCAN", "program": "dft", "energy_above_hull_meV_per_atom": 60, "magnetic_order": "antiferromagnetic"}, "notes_on_the_results": {"notes": ["The anisotropy is not settled, since spin–orbit coupling cants the spins or mixes the levels too strongly for second variation to hold. Second variation gives K = 132.32 MJ/m³, which isn't given as a value. Spin–orbit coupling is added to the collinear state by second variation. In r²SCAN the spin moments within atomic spheres are Ta3 ±0.06, Mo ±0.04, Fe1 ±1.67, Fe2 ±1.59 μB. The finest k-mesh has 1,296 points, with 135 empty bands and a smearing of 0.1 eV.", "The remaining notes are on the crystal's structure and ground state.", "In its magnetic order, a distortion strains the crystal by up to 0.8% and shifts atoms by up to 0.04 Å, which is averaged out in the structure that is given."]}, "run_times": {"this_calculation": ["r²SCAN single point with force-theorem magnetic anisotropy, 2 runs (16 atoms, 162 k-points, spin-polarised): 1.7 min and 5.2 min (1,296-point k-mesh for the non-self-consistent bands) on 16 vCPUs (AMD EPYC).", "pymatgen, Ewald sums of magnetic dipoles: 1 s on 4 vCPUs (AMD EPYC).", "Together these used 1.8 vCPU-hours."]}}